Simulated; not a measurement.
{"formula": "ScNiAs", "space_group": "F-43m", "property": "refractive index and optical absorption", "method": {"name": "r²SCAN by independent particles, moved to HSE06's gap, without excitons, local fields, phonons or spin–orbit coupling", "program": "dft", "known_error": "In our tests on 54 crystals with direct gaps over 1.2 eV, it missed the refractive index measured below the gap by 3% on average, while Abbe numbers were about a quarter too high, and absorption near the edge was often only half the measured."}, "notes": ["The onsets share the error of HSE06's gap. In our tests on eight compounds of Cr, Fe, Co or Ni without moments, HSE06's gap was always wider than the measured one, by 0.5 to 2.3 eV, about as much as it lay above plain r²SCAN's.", "Coordinates of k are in the reciprocal axes of the conventional cell."], "caution": "Some of these results are doubtful; see the notes after them.", "structure": {"cell": {"a": 5.793}, "sites": [["Sc", "4a", 0, 0, 0], ["Ni", "4c", 0.25, 0.25, 0.25], ["As", "4b", 0.5, 0.5, 0.5]], "relaxed_in": "r²SCAN", "starting_structure": "a calculated one from the Open Quantum Materials Database"}, "values": {"refractive_index_at_long_wavelengths": 3.87, "electronic_permittivity": 15.0, "refractive_index_at_589_nm": 4.66, "abbe_number": null, "onset_of_direct_absorption_at_1_per_μm_eV": 1.63, "onset_above_band_gap_eV": 0.92, "onset_of_direct_absorption_at_10_per_μm_eV": 1.68, "direct_absorption_at_589_nm_per_μm": 28, "efficiency_of_an_ideal_solar_cell_0.5_μm_thick_by_direct_absorption_percent": 9.3}, "ground_state": {"method": "r²SCAN", "program": "dft", "energy_above_hull_meV_per_atom": 7, "magnetic_order": "none"}, "notes_on_the_results": {"notes": ["Every transition is moved up by 0.28 eV, which makes the least direct gap 1.63 eV, as in HSE06. The band gap in HSE06 is 0.71 eV, and without phonons nothing is absorbed between the two.", "The transition across r²SCAN's least direct gap, at a point near k = (0.15, 0.05, 0), is allowed: its Kane energy 2|p|²/m is 1.55 eV, as a mean over polarisations. Another strong transition lies only 0.14 eV higher, and isn't counted.", "Up to 9 eV, the mean ε₂, smoothed by 0.1 eV, has 5 peaks, of which the lowest in energy and the most prominent are 18 at 2.7 eV, 15 at 4.3 eV, 15 at 5.2 eV and 11 at 6.2 eV.", "Light of 589 nm lies above the direct gap, so the index there is the real part of a complex one, which we haven't tested and which can change fast with the wavelength. The index doesn't rise from 656 nm to 486, where it is 4.83 and 4.53, so it has no Abbe number.", "Sunlight (AM1.5G) offers 60.1 mA/cm² above the band gap of 0.71 eV, of which a film 500 nm thick on a mirror, with no reflection at its front, absorbs 24.6 by direct transitions. With only the radiative loss of a perfect absorber with that gap, a film's efficiency would be 9.3%. With so indirect a gap a real film also absorbs with a phonon's help, as silicon does, and could be far more efficient.", "The remaining notes are on the crystal's structure and ground state.", "The crystal lies 7 meV per atom above another structure of this formula, one built by analogy with a form of ScNiP, in space group Pnma.", "At its size, the gap in r²SCAN is typically 20 to 40% too narrow, by our tests, and can be under half the real one."]}, "run_times": {"this_property": ["HSE06 single point with band energies (3 atoms, 7×7×7 k-mesh, bands at 2 k-points): 21 s on 16 vCPUs (Intel Xeon).", "r²SCAN single point with independent-particle optics (3 atoms, 9×9×9 k-mesh, 43 bands, k·p interpolation between the k-points): 32 s on 4 vCPUs (Intel Xeon).", "r²SCAN single point with independent-particle optics (3 atoms, 9×9×9 k-mesh, 1 k-point for the optics, 15 empty bands): 15 s on 4 vCPUs (Intel Xeon).", "Together these used 8.7 vCPU-minutes."]}}